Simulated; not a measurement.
{"formula": "RaWO4", "space_group": "I4_1/a", "property": "refractive index and optical absorption", "method": {"name": "r²SCAN by independent particles, moved to HSE06's gap, without excitons, local fields, phonons or spin–orbit coupling", "program": "dft", "known_error": "In our tests on 54 crystals with direct gaps over 1.2 eV, it missed the refractive index measured below the gap by 3% on average, while Abbe numbers were about a quarter too high, and absorption near the edge was often only half the measured."}, "notes": ["If p, d or f levels of W form a band edge, spin–orbit coupling mixes them, which can brighten a weak or forbidden transition, though not one that parity forbids.", "The onsets share the error of HSE06's gap. In our tests on 35 oxides of early transition metals to which it gave over 4 eV, HSE06's gap was always wider than the measured one, mostly an edge of absorption, by 1.0 eV on average.", "The remaining notes are on the crystal's structure and ground state.", "Nearly all the compounds of Ra from which the hull is built are copies of like elements' compounds, so a missing competing phase is likelier than usual.", "In a wide-gap oxide of Ti, V, Nb, Ta, Mo or W, the gap in r²SCAN is typically 0 to 15% below the measured edge of absorption, by our tests."], "caution": "Some of these results are doubtful; see the notes after them.", "values": {"refractive_index_at_long_wavelengths": 1.86, "electronic_permittivity": 3.46, "refractive_index_at_589_nm": 1.89, "refractive_index_at_589_nm_by_polarisation": {"across c": 1.9, "along c": 1.88}, "birefringence_at_long_wavelengths": 0.019, "birefringence_at_589_nm": 0.021, "abbe_number": 43, "onset_of_direct_absorption_at_1_per_μm_eV": 6.55, "onset_above_band_gap_eV": 0.12, "onset_of_direct_absorption_at_10_per_μm_eV": 6.66, "direct_absorption_at_589_nm_per_μm": 0, "efficiency_of_an_ideal_solar_cell_0.5_μm_thick_by_direct_absorption_percent": 0.0}, "structure": {"origin_choice": 2, "cell": {"a": 5.739, "c": 13.101}, "sites": [["Ra", "4a", 0, 0.25, 0.125], ["W", "4b", 0, 0.25, 0.625], ["O", "16f", 0.1154, 0.0202, 0.7014]], "relaxed_in": "r²SCAN", "starting_structure": "a guess, made by putting other elements into another crystal's structure, with its cell estimated from like compounds, by learned potentials and a fit to DFT's volumes"}, "ground_state": {"method": "r²SCAN", "program": "dft", "energy_above_hull_meV_per_atom": 0, "magnetic_order": "none"}, "notes_on_the_results": {"notes": ["Every transition is moved up by 1.08 eV, which makes the least direct gap 6.43 eV, as in HSE06. That is also its band gap.", "The transition across r²SCAN's least direct gap, at Γ, is forbidden or nearly so: its Kane energy 2|p|²/m is under 0.01 eV. The first transition at that point whose mean Kane energy is 1 eV or more lies 0.31 eV higher.", "The polarisations' onsets lie close together: their spread, from where one reaches 1 per μm to where all do, is 0.04 eV.", "Up to 13 eV, the mean ε₂, smoothed by 0.1 eV, has peaks of 7.5 at 7.1 eV, 4.8 at 10.1 eV and 5.2 at 10.9 eV.", "Spin–orbit coupling, which is left out, narrows the least direct gap by 0.07 eV, and may move the onsets by as much."]}, "run_times": {"this_property": ["HSE06 single point with band energies (12 atoms, 32 k-points, bands at 4 k-points): 19 s on 16 vCPUs (Intel Xeon).", "r²SCAN single point with independent-particle optics, 2 runs (12 atoms, 75 k-points): 8 s (1 k-point for the optics, 47 empty bands) and 79 s (64 empty bands, k·p interpolation between the k-points) on 4 vCPUs (AMD EPYC).", "Together these used 11 vCPU-minutes."]}}